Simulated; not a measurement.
{"formula": "MoNi2Au", "space_group": "P4/mmm", "property": "optical response and colour of a metal", "method": {"name": "r²SCAN", "program": "dft", "known_error": "In our tests on 21 metals, its reflectance near 633 nm missed the measured one by 4 percentage points in the median, but by 19 to 28 in copper, TiN and AuAl₂, and in an earlier test by 38 in VN."}, "notes": ["The spectrum is that of independent particles, without local fields or spin–orbit coupling. The free electrons' damping isn't calculated, but taken as 0.1 eV. The transitions between bands are smeared by 0.1 eV, and their lifetimes, which would smooth peaks and dips, are left out.", "A reflectance is a flat surface's at normal incidence, and the colour is that of its mirror reflection in daylight. They and ε are means over polarisations. The film is free-standing and has that mean ε, and the sunlight is AM1.5G. The sphere is far smaller than the wavelength, and a value for a range is a mean over photon energy.", "r²SCAN puts the filled d bands of Au too high, so any transitions from them begin too low, in a true metal by some tenths of an eV.", "The lowest plasmon is taken as the first energy at which ε₁ rises through zero with an ε₂ under 2, or under 5 if that zero is sharp. The strongest peak of energy loss can lie far higher. Over 8 eV ε₁ often grazes zero, so the plasmon can be many eV wide, and another zero could have counted. Its energy hasn't been tested against measurement."], "structure": {"cell": {"a": 2.692, "c": 7.42}, "sites": [["Mo", "1a", 0, 0, 0], ["Ni", "2h", 0.5, 0.5, 0.2376], ["Au", "1b", 0, 0, 0.5]], "relaxed_in": "r²SCAN", "starting_structure": "a calculated one from the Alexandria database"}, "values": {"unscreened_plasma_energy_of_free_electrons_eV": 5.95, "least_unscreened_plasma_energy_over_polarisations_eV": 5.28, "polarisation_of_plasmon_and_onset": "across c", "lowest_plasmon_eV": 11.06, "interband_onset_eV": null, "reflectance_percent": {"450 nm": 61, "550 nm": 63, "633 nm": 61, "650 nm": 61}, "permittivity_at_633_nm": {"ε1": -2.3, "ε2": 29}, "interband_ε2": {"0.5 eV": 71, "0.75 eV": 52, "1 eV": 47, "1.25 eV": 37, "1.5 eV": 30, "2 eV": 29, "3 eV": 20, "5 eV": 6.6}, "plasmonic_quality_−ε1/ε2_at_633_nm": 0.08, "colour_CIELAB": {"L*": 83, "a*": -1, "b*": 1, "C*": 1}, "sunlight_absorbed_by_an_opaque_piece_percent": 33, "daylight_through_a_10_nm_film_percent": 15, "width_of_hyperbolic_range_eV": 0.0, "absorption_of_a_small_sphere_in_water_um2_per_um3": {"400 to 700 nm": 11, "700 to 1350 nm": 3.9}, "mean_interband_ε2_from_800_to_2500_nm": 46}, "ground_state": {"method": "r²SCAN", "program": "dft", "energy_above_hull_meV_per_atom": 95, "magnetic_order": "none"}, "notes_on_the_results": {"notes": ["The free electrons' plasma energy is 5.95 eV (6.3 across c and 5.3 along c). The plasmon is given for light polarised across c, where the crystal conducts best. With the transitions between bands, the lowest plasmon lies at 11.06 eV, where that polarisation's ε₁ rises through zero and ε₂, with the free electrons' part, is 2.0.", "For light polarised across c, the ε₂ of the transitions between bands is already over 1 at 0.3 eV, the lowest energy that is looked at, so no onset is given. A clear window, in which it stays under 1 just above the plasmon, is looked for only where the plasmon lies under 5 eV.", "At 633 nm, by axis, ε is −4.5 + 27i across c and 2.1 + 32i along c.", "The absorption of a small sphere of it in water has no strong, clear peak between 0.5 and 5 eV, but rises to 70 μm² per μm³ by 5 eV. The sphere's plasmon needs ε₁ near −3.5 and a small ε₂.", "From 1.57 eV to 2.03 eV, ε₁ is negative for one polarisation and positive for another. But to count as hyperbolic it has to be larger in size than ε₂ in both, and no such range is 0.05 eV wide. Within that stretch it comes nearest at 1.76 eV, where ε is −8.6 + 26i across c and 6.0 + 27i along c."]}, "run_times": {"this_property": ["r²SCAN single point with independent-particle optics (4 atoms, 1,024 k-points, 69 bands, k·p interpolation between the k-points): 62 s on 4 vCPUs (Intel Xeon)."]}}